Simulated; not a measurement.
{"formula": "Rb2ZnSi3O8", "space_group": "P1", "property": "orbital make-up of the electronic states", "method": {"name": "r²SCAN, with Löwdin's projections of the states", "program": "our DFT code", "known_error": "In our tests on 61 crystals, our DFT code and VASP agreed within 0.05 eV on a centre and 1 point on a share nine times in ten, but another choice of orbitals often changes a share by 10 to 60% of itself, and typically moves a centre by 0.1 eV, or by 0.3 for an early metal's d and 0.7 for a metal's p."}, "notes": ["Our DFT code projects the states on free atoms' orbitals, made orthogonal by Löwdin's method, and our own script averages over energy, so counts and shares are approximate.", "A shell's centre is the mean energy of the middle 80% of its filled states, over all its element's atoms, and its marks are the means around their 10% and 90% points. Its count includes its share of the bonds, so a formally empty shell has one too.", "What a shell has below the lowest energy that is counted, as in the 2s bands of N, O and F, is left out, so its count can be short.", "In our tests against measurement (in arXiv:1505.05245 and arXiv:2007.11150), r²SCAN put the d states of Zn and Cd 1.6 to 3.2 eV too high.", "Energies are from the valence-band top, and states are counted down to −12 eV, or −17 for Rb 4p and Zn 3d. A shell may have gaps between its marks, so its centre is a mean and needn't be a level. Weight in a distant band can pull a mark far out, and the centre too.", "The shares of the highest filled and the lowest empty state are means over any states that are degenerate with them. Those within 0.3 eV can differ, since a flatter band nearby can outweigh that state.", "These states are calculated without spin–orbit coupling, which would split Rb 4p.", "The remaining notes are on the crystal's structure and ground state.", "The gap in r²SCAN is typically 20 to 30% too narrow, by our tests."], "caution": "Some of these results are doubtful; see the notes after them.", "structure": {"cell": {"a": 5.236, "b": 6.806, "c": 6.935, "alpha": 84.19, "beta": 68.86, "gamma": 67.83}, "sites": [["Rb", "1a", 0, 0, 0], ["Rb", "1a", 0.4745, 0.5873, 0.3866], ["Zn", "1a", 0.1554, 0.1848, 0.4301], ["Si", "1a", 0.3342, 0.3879, 0.9534], ["Si", "1a", 0.656, 0.0152, 0.6074], ["Si", "1a", 0.8074, 0.5836, 0.7973], ["O", "1a", 0.3527, 0.2609, 0.1542], ["O", "1a", 0.4066, 0.9729, 0.5573], ["O", "1a", 0.4794, 0.5716, 0.9265], ["O", "1a", 0.5172, 0.2403, 0.7433], ["O", "1a", 0.7595, 0.8345, 0.7719], ["O", "1a", 0.9272, 0.0254, 0.41], ["O", "1a", 0.9662, 0.4574, 0.5817], ["O", "1a", 0.9917, 0.5063, 0.9595]], "relaxed_in": "r²SCAN", "starting_structure": "a guess, made by putting other elements into another crystal's structure, and relaxing or resizing it with learned potentials"}, "values": {"filled_shells": {"Rb 4p": {"electrons_per_atom": 6.0, "centre_eV": -8.93, "lower_mark_eV": -9.1, "upper_mark_eV": -8.7}, "Zn 3d": {"electrons_per_atom": 9.9, "centre_eV": -3.5, "lower_mark_eV": -5.0, "upper_mark_eV": -1.0}, "Si 3p": {"electrons_per_atom": 0.9, "centre_eV": -4.8, "lower_mark_eV": -7.8, "upper_mark_eV": -1.6}, "O 2p": {"electrons_per_atom": 5.2, "centre_eV": -2.85, "lower_mark_eV": -6.6, "upper_mark_eV": -0.6}}, "shares_within_0.3_eV_of_the_valence_band_top_percent": {"O 2p": 83, "Zn 3d": 14, "Si 3p": 1, "the rest": 3}, "shares_within_0.3_eV_of_the_conduction_band_bottom_percent": {"O 2p": 3, "Si 3p": 1, "the rest": 96}, "shares_of_the_highest_filled_state_percent": {"O 2p": 82, "Zn 3d": 15, "Si 3p": 1, "the rest": 2}, "shares_of_the_lowest_empty_state_percent": {"O 2p": 1, "the rest": 98}}, "ground_state": {"method": "r²SCAN", "program": "our DFT code", "energy_above_hull_meV_per_atom": 3, "magnetic_order": "none"}, "notes_on_the_results": {"notes": ["The highest energy at which Rb 4p holds most of the states is −8.74 eV, with no empty range between that and the next filled states.", "The rest of the states lies in shells that aren't named, such as most elements' outer s, or in no orbital, as between the atoms. At the conduction-band bottom it is so large that the named shells are a poor description. Most metals' empty p shells aren't projected on, so their neighbours' counts and shares take in part of that weight."]}, "run_times": {"this_property": ["Our DFT code, r²SCAN single point with density of states (14 atoms, 96 k-points, 972-point k-mesh for the density of states): 58 s on 16 vCPUs (AMD EPYC)."]}}